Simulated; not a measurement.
{"formula": "Ta2B", "space_group": "I4/mcm", "property": "optical response and colour of a metal", "method": {"name": "r²SCAN", "program": "dft", "known_error": "In our tests on 21 metals, its reflectance near 633 nm missed the measured one by 4 percentage points in the median, but by 19 to 28 in copper, TiN and AuAl₂, and in an earlier test by 38 in VN."}, "notes": ["The spectrum is that of independent particles, without local fields or spin–orbit coupling. The free electrons' damping isn't calculated, but taken as 0.1 eV. The transitions between bands are smeared by 0.1 eV, and their lifetimes, which would smooth peaks and dips, are left out.", "A reflectance is a flat surface's at normal incidence, and the colour is that of its mirror reflection in daylight. They and ε are means over polarisations. The film is free-standing and has that mean ε, and the sunlight is AM1.5G. The sphere is far smaller than the wavelength, and a value for a range is a mean over photon energy.", "The lowest plasmon is taken as the first energy at which ε₁ rises through zero with an ε₂ under 2, or under 5 if that zero is sharp. The strongest peak of energy loss can lie far higher. Over 8 eV ε₁ often grazes zero, so the plasmon can be many eV wide, and another zero could have counted. Its energy hasn't been tested against measurement."], "values": {"unscreened_plasma_energy_of_free_electrons_eV": 4.66, "least_unscreened_plasma_energy_over_polarisations_eV": 3.71, "polarisation_of_plasmon_and_onset": "along c", "lowest_plasmon_eV": 22.72, "interband_onset_eV": null, "reflectance_percent": {"450 nm": 52, "550 nm": 50, "633 nm": 53, "650 nm": 54}, "permittivity_at_633_nm": {"ε1": 6.8, "ε2": 20}, "interband_ε2": {"0.5 eV": 40, "0.75 eV": 30, "1 eV": 26, "1.25 eV": 25, "1.5 eV": 23, "2 eV": 20, "3 eV": 18, "5 eV": 10}, "colour_CIELAB": {"L*": 76, "a*": 1, "b*": -1, "C*": 2}, "sunlight_absorbed_by_an_opaque_piece_percent": 44, "daylight_through_a_10_nm_film_percent": 21, "width_of_hyperbolic_range_eV": 0.0, "absorption_of_a_small_sphere_in_water_um2_per_um3": {"400 to 700 nm": 11, "700 to 1350 nm": 4.5}, "mean_interband_ε2_from_800_to_2500_nm": 28}, "structure": {"cell": {"a": 5.789, "c": 4.862}, "sites": [["Ta", "8h", 0.1667, 0.6667, 0], ["B", "4a", 0, 0, 0.25]], "relaxed_in": "r²SCAN", "starting_structure": "a measured one from the Crystallography Open Database"}, "ground_state": {"method": "r²SCAN", "program": "dft", "energy_above_hull_meV_per_atom": 33, "magnetic_order": "none"}, "notes_on_the_results": {"notes": ["The free electrons' plasma energy is 4.66 eV (3.7 across c and 6.1 along c). The plasmon is given for light polarised along c, where the crystal conducts best. That polarisation's ε₁ first rises through zero at 2.12 eV, but with an ε₂ of 13 that is too damped to count as a plasmon. The lowest zero that is sharp, or has little loss, is the plasmon at 22.72 eV.", "For light polarised along c, the ε₂ of the transitions between bands is already over 1 at 0.3 eV, the lowest energy that is looked at, so no onset is given. A clear window, in which it stays under 1 just above the plasmon, is looked for only where the plasmon lies under 5 eV.", "At 633 nm, by axis, ε is 12 + 24i across c and −4.3 + 14i along c. Depending on the polarisation, it reflects 52% across c and 55% along c, a contrast of 4 points by the unrounded values.", "The absorption of a small sphere of it in water has no strong, clear peak between 0.5 and 5 eV, but rises to 45 μm² per μm³ by 5 eV. The sphere's plasmon needs ε₁ near −3.5 and a small ε₂.", "From 0.66 eV to 2.11 eV, ε₁ is negative for one polarisation and positive for another, and that is the widest of several such stretches. But to count as hyperbolic it has to be larger in size than ε₂ in both, and no such range is 0.05 eV wide. Within that stretch it comes nearest at 1.22 eV, where ε is 13 + 25i across c and −15 + 29i along c."]}, "run_times": {"this_property": ["r²SCAN single point with independent-particle optics (6 atoms, 9×9×9 k-mesh, 46 empty bands): 2.3 min on 4 vCPUs (AMD EPYC)."]}}